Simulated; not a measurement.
{"material": "amorphous SiO₂/largely crystalline HfO₂ with an oxide layer of 75% Sm and 25% Al", "family": "dipole layers between amorphous silica and largely crystalline hafnia", "design": {"dopant": "Sm", "codopant": "Al", "share": 25}, "added_cations_1e14_per_cm2": {"Al": 1.81, "Sm": 5.44}, "method": "Learned potentials made this structure. NEP89 quenched the two films, and PET-MAD relaxed them, and then, with every mass set to 25 u, melted the middle of the stack at 5000 K, held it at 3200 K for 4.5 ps, cooled it to 1400 K in 9 ps and then to 100 K, and relaxed it. r²SCAN in our DFT code at 500 eV (PAW, Γ point, dipole correction) then relaxed it for up to 12 steps, towards 0.12 eV/Å. Atoms tagged 0 stayed where the potentials put them, and those tagged 2 moved as one body. The undoped stacks' and crystalline oxides' values were calculated beforehand in our DFT code, with the same PAW files. A threshold shift is the vacuum step of a blank, which is the same stack with a layer of HfO₂, less this stack's. The learned potential is poor for open 4f shells, so it melted Y in place of Sm, and only the DFT relaxation tells the two apart. There Sm is trivalent, with its 4f electrons held in the core, so their levels are left out of the gap.", "check_against_measurements": "This method missed its check: for six elements, differences between mean shifts were 0.32 V off, where 0.25 was allowed and predicting no change gives 0.44. That supports a large change's direction, and not its size. The other quantities are unchecked. Measured with Al alone, in other stacks: +40 mV for each 10¹⁴/cm² (Suarez-Segovia et al., IEEE Electron Device Letters), and +0.12 V for 0.56 nm of its oxide (Zheng et al., IEEE Transactions on Electron Devices, 2022). No measured shift was compared for Sm.", "limits": "There is no silicon channel, gate metal or fixed charge, and the layer was put at the interface by hand. The potentials have no explicit long-range electrostatics. PET-MAD's energies favour large dipoles more than r²SCAN's do, so it probably exaggerates differences between layers. The slab's free faces can set its gap. The melt's height is fixed by an assumed volume for each oxide, which the added thickness mostly repeats.", "note": "This is one small glass. Its step scatters from glass to glass by 0.6 to 1.2 V, depending on the layer, so only the mean of many is a prediction. A state's shares are as our DFT code divides it among the atoms, and another division would give other shares.", "caution": "Some of these results are doubtful; see the notes after them.", "zero_of_the_shifts": "The blank only adds HfO₂ to HfO₂, which should shift nothing, yet its vacuum step lies 0.26 ± 0.05 V from that of the stack with no layer, for an unknown cause. So the zero of these shifts is unsure by about that much, and those from the blank were mostly more negative than the measured ones.", "threshold_shift_of_all_cells_V": {"mean": -0.41, "standard_error": 0.08, "cells": 128, "mean_from_the_stack_with_no_layer": -0.145}, "r2SCAN": {"vacuum_step_hafnia_less_silica_eV": -1.911, "slab_gap_eV": 4.029, "highest_filled_state_shares": {"O": 0.95, "Si": 0.02, "Hf": 0.01, "Sm": 0.03, "Al": 0.0}, "lowest_empty_state_shares": {"O": 0.39, "Si": 0.0, "Hf": 0.61, "Sm": 0.0, "Al": 0.0}, "threshold_shift_V": 0.251, "largest_force_left_eV_per_angstrom": 0.104, "dopants": {"Al": {"effective_coordination_number": 3.93, "oxygen_bond_angstrom": 1.775, "share_of_its_oxygens_on_Si": 0.29, "share_of_its_oxygens_on_Hf": 0.57}, "Sm": {"effective_coordination_number": 5.19, "oxygen_bond_angstrom": 2.329, "share_of_its_oxygens_on_Si": 0.4, "share_of_its_oxygens_on_Hf": 0.6}}, "Si_O_Si_bridges": 43, "oxygens_on_one_Si": 10, "O_O_bonds": 0}, "structure_from_the_learned_potentials": {"cell_angstrom": [10.5, 10.5, 29.0], "elements": "O O O O O O Si O O O O Si O Si O O O O O O Si Si O O O Si O O Si Si O O Si O O O Si Si O O O Si O Si O Si O O O O O Si Si Si O O Si Si O Si O Si O Si O O O Si O O O Si O Hf Hf O O Hf O Hf Hf O O Hf O O Hf O O O O O Hf Hf Hf O O O O O O Hf O Hf O O O Hf O Hf O Hf Hf Hf O O Hf O O O O O O Hf O O O O O O O O Hf O O O Hf Hf O O Hf Hf O O O O Sm O O Sm O O O O Al O O Sm Al Sm Sm Sm O O", "tags": "01110010100100101010101110010100001011001011010001100111001001001101110112221122112222222111111122212222122211122111112121111222112112212122211111111111111111111111", "positions_angstrom": [[5.513, 0.102, 5.467], [9.89, 0.646, 9.836], [9.903, 6.173, 12.227], [6.332, 7.311, 10.311], [1.048, 9.253, 6.23], [4.401, 6.578, 8.355], [4.295, 3.675, 9.6], [0.268, 1.223, 5.425], [5.537, 0.696, 12.345], [9.171, 1.807, 7.412], [7.974, 6.078, 5.297], [4.306, 0.458, 13.344], [6.774, 4.021, 6.276], [9.333, 6.546, 8.039], [7.123, 2.586, 11.554], [2.059, 8.61, 8.544], [1.375, 9.501, 10.803], [5.366, 3.629, 8.357], [9.41, 6.537, 9.686], [2.837, 3.448, 8.917], [5.137, 7.724, 9.341], [8.251, 4.642, 6.076], [4.017, 4.925, 10.62], [8.965, 4.218, 10.843], [4.233, 1.519, 14.583], [6.03, 10.327, 8.481], [4.247, 4.987, 6.313], [4.74, 2.434, 10.542], [10.263, 1.562, 8.564], [2.414, 8.461, 10.127], [8.074, 7.434, 7.484], [4.642, 2.486, 6.058], [9.298, 1.867, 5.792], [9.106, 3.44, 5.354], [9.272, 9.241, 11.491], [2.879, 0.58, 5.966], [5.985, 1.549, 11.045], [3.151, 5.864, 11.688], [4.71, 0.629, 7.94], [7.489, 8.835, 5.371], [2.874, 0.654, 12.623], [4.408, 0.924, 6.35], [2.3, 7.042, 10.923], [1.612, 1.705, 12.536], [7.22, 0.104, 7.427], [7.894, 3.932, 12.03], [5.75, 8.758, 8.244], [9.016, 5.047, 7.465], [2.831, 7.26, 6.41], [1.786, 2.565, 11.16], [4.035, 8.663, 10.153], [1.318, 0.357, 6.346], [1.547, 7.996, 7.136], [1.506, 3.465, 9.857], [2.275, 5.093, 12.776], [0.992, 4.945, 10.301], [7.268, 7.373, 6.051], [4.265, 6.544, 6.733], [6.43, 0.444, 9.932], [5.257, 3.793, 6.745], [1.049, 0.831, 7.883], [5.812, 6.094, 13.123], [5.643, 7.14, 6.091], [7.098, 10.354, 5.815], [4.568, 9.561, 14.151], [4.396, 6.591, 12.517], [0.276, 7.023, 7.419], [10.438, 10.254, 11.107], [6.88, 5.277, 12.141], [0.237, 3.012, 9.009], [8.124, 0.929, 5.153], [10.046, 5.444, 10.803], [2.239, 4.687, 20.183], [0.405, 1.871, 23.416], [0.406, 7.126, 23.414], [5.658, 3.024, 23.837], [0.562, 7.26, 17.996], [5.655, 3.709, 18.292], [9.159, 8.276, 23.839], [9.156, 9.711, 22.31], [0.385, 0.646, 19.733], [9.16, 9.957, 20.197], [2.15, 8.274, 23.84], [7.405, 7.128, 23.419], [7.405, 0.622, 21.829], [3.905, 0.622, 21.827], [2.156, 4.46, 22.317], [5.656, 8.276, 23.847], [9.156, 5.834, 23.788], [5.671, 4.846, 20.117], [3.822, 7.526, 17.992], [9.222, 7.137, 19.889], [5.732, 8.648, 18.033], [3.578, 0.358, 16.25], [7.551, 0.741, 19.693], [0.52, 4.269, 18.304], [7.409, 3.348, 22.023], [3.905, 5.873, 21.832], [0.408, 5.865, 21.835], [5.426, 3.456, 16.354], [0.407, 3.339, 22.025], [3.905, 7.124, 23.419], [5.652, 0.584, 23.784], [2.154, 9.709, 22.309], [2.136, 9.885, 20.221], [0.405, 8.589, 22.016], [2.158, 5.832, 23.789], [5.657, 4.465, 22.313], [3.843, 4.885, 18.114], [3.777, 0.754, 19.8], [3.57, 10.136, 18.205], [5.655, 9.712, 22.315], [9.159, 4.462, 22.316], [7.43, 6.151, 19.639], [5.464, 0.188, 16.792], [9.082, 4.646, 19.993], [2.38, 3.446, 18.419], [5.679, 10.268, 19.991], [2.153, 3.021, 23.845], [7.002, 2.486, 19.121], [3.906, 3.347, 22.028], [2.258, 5.284, 15.479], [5.622, 7.39, 19.761], [3.918, 6.196, 19.713], [1.935, 1.905, 19.644], [9.154, 0.581, 23.783], [3.906, 8.596, 22.03], [0.405, 0.615, 21.831], [4.264, 2.481, 19.065], [7.91, 2.144, 16.546], [7.404, 5.874, 21.835], [9.448, 1.817, 19.061], [2.067, 8.635, 18.421], [9.156, 3.024, 23.842], [5.654, 5.834, 23.787], [7.578, 10.139, 17.976], [7.406, 1.878, 23.412], [0.434, 5.94, 19.635], [7.405, 8.596, 22.028], [2.154, 0.579, 23.781], [3.904, 1.874, 23.413], [9.052, 3.561, 18.031], [0.519, 9.975, 18.141], [2.522, 9.067, 16.203], [9.441, 4.315, 16.136], [7.417, 9.931, 15.097], [3.465, 7.139, 15.814], [5.499, 5.148, 14.396], [8.59, 3.804, 13.477], [3.648, 3.64, 15.032], [2.15, 7.214, 19.94], [2.745, 2.202, 16.764], [7.394, 4.845, 17.94], [7.375, 7.518, 18.045], [7.189, 0.541, 16.416], [5.508, 7.969, 16.09], [0.285, 0.794, 12.328], [7.432, 3.952, 15.38], [6.166, 8.825, 14.67], [8.068, 7.553, 11.561], [9.265, 8.572, 18.276], [0.5, 4.635, 14.145], [6.646, 7.501, 13.48], [1.531, 2.698, 13.823]]}, "structure_after_r2SCAN": {"cell_angstrom": [10.5, 10.5, 29.0], "elements": "O O O O O O Si O O O O Si O Si O O O O O O Si Si O O O Si O O Si Si O O Si O O O Si Si O O O Si O Si O Si O O O O O Si Si Si O O Si Si O Si O Si O Si O O O Si O O O Si O Hf Hf O O Hf O Hf Hf O O Hf O O Hf O O O O O Hf Hf Hf O O O O O O Hf O Hf O O O Hf O Hf O Hf Hf Hf O O Hf O O O O O O Hf O O O O O O O O Hf O O O Hf Hf O O Hf Hf O O O O Sm O O Sm O O O O Al O O Sm Al Sm Sm Sm O O", "tags": "01110010100100101010101110010100001011001011010001100111001001001101110112221122112222222111111122212222122211122111112121111222112112212122211111111111111111111111", "positions_angstrom": [[5.513, 0.102, 5.467], [9.867, 0.635, 9.811], [9.903, 6.076, 12.235], [6.285, 7.238, 10.292], [1.048, 9.253, 6.23], [4.401, 6.578, 8.355], [4.298, 3.649, 9.594], [0.268, 1.223, 5.425], [5.528, 0.613, 12.284], [9.171, 1.807, 7.412], [7.974, 6.078, 5.297], [4.265, 0.25, 13.199], [6.774, 4.021, 6.276], [9.333, 6.546, 8.039], [7.133, 2.5, 11.495], [2.059, 8.61, 8.544], [1.319, 9.441, 10.783], [5.366, 3.629, 8.357], [9.461, 6.521, 9.679], [2.837, 3.448, 8.917], [5.12, 7.724, 9.33], [8.251, 4.642, 6.076], [4.028, 4.886, 10.632], [8.896, 4.23, 10.748], [4.149, 1.26, 14.458], [6.03, 10.327, 8.481], [4.247, 4.987, 6.313], [4.732, 2.394, 10.526], [10.263, 1.562, 8.564], [2.4, 8.439, 10.12], [8.074, 7.434, 7.484], [4.642, 2.486, 6.058], [9.298, 1.867, 5.792], [9.106, 3.44, 5.354], [9.226, 9.26, 11.459], [2.879, 0.58, 5.966], [5.972, 1.494, 11.011], [3.166, 5.845, 11.671], [4.71, 0.629, 7.94], [7.489, 8.835, 5.371], [2.851, 0.487, 12.458], [4.408, 0.924, 6.35], [2.296, 7.005, 10.898], [1.626, 1.584, 12.453], [7.22, 0.104, 7.427], [7.88, 3.85, 11.951], [5.75, 8.758, 8.244], [9.016, 5.047, 7.465], [2.831, 7.26, 6.41], [1.815, 2.468, 11.102], [4.021, 8.658, 10.159], [1.318, 0.357, 6.346], [1.547, 7.996, 7.136], [1.513, 3.421, 9.852], [2.386, 5.098, 12.849], [1.005, 4.873, 10.387], [7.268, 7.373, 6.051], [4.265, 6.544, 6.733], [6.458, 0.405, 9.92], [5.257, 3.793, 6.745], [1.049, 0.831, 7.883], [5.77, 6.019, 13.083], [5.643, 7.14, 6.091], [7.098, 10.354, 5.815], [4.547, 9.319, 13.922], [4.408, 6.624, 12.456], [0.276, 7.023, 7.419], [10.407, 10.232, 11.066], [6.793, 5.111, 12.157], [0.232, 3.014, 9.004], [8.124, 0.929, 5.153], [10.039, 5.396, 10.788], [2.225, 4.393, 19.987], [0.388, 1.577, 23.204], [0.388, 6.832, 23.203], [5.64, 2.73, 23.626], [0.591, 6.923, 17.747], [5.616, 3.389, 18.119], [9.142, 7.981, 23.627], [9.139, 9.417, 22.099], [0.369, 0.32, 19.519], [9.145, 9.644, 19.976], [2.133, 7.979, 23.629], [7.388, 6.833, 23.208], [7.387, 0.327, 21.618], [3.887, 0.327, 21.616], [2.138, 4.166, 22.106], [5.638, 7.981, 23.635], [9.138, 5.539, 23.576], [5.644, 4.557, 19.92], [3.795, 7.198, 17.758], [9.197, 6.822, 19.599], [5.62, 8.421, 17.904], [3.53, 0.138, 16.1], [7.554, 0.455, 19.496], [0.483, 3.943, 18.159], [7.391, 3.054, 21.811], [3.888, 5.579, 21.621], [0.391, 5.57, 21.623], [5.408, 3.139, 16.179], [0.39, 3.044, 21.814], [3.887, 6.83, 23.207], [5.635, 0.289, 23.573], [2.137, 9.414, 22.098], [2.119, 9.568, 20.008], [0.388, 8.294, 21.804], [2.141, 5.537, 23.577], [5.64, 4.17, 22.102], [3.833, 4.554, 17.934], [3.742, 0.435, 19.601], [3.63, 9.765, 18.024], [5.638, 9.418, 22.104], [9.142, 4.168, 22.105], [7.362, 5.882, 19.432], [5.434, 0.06, 16.604], [9.036, 4.348, 19.814], [2.348, 3.152, 18.242], [5.668, 9.969, 19.79], [2.136, 2.726, 23.634], [7.019, 2.223, 18.964], [3.888, 3.052, 21.817], [2.146, 5.043, 15.528], [5.548, 7.12, 19.613], [3.884, 5.891, 19.496], [1.917, 1.582, 19.44], [9.137, 0.287, 23.571], [3.889, 8.301, 21.818], [0.387, 0.32, 21.62], [4.246, 2.153, 18.877], [7.949, 1.957, 16.424], [7.387, 5.58, 21.623], [9.434, 1.51, 18.886], [2.061, 8.308, 18.2], [9.138, 2.729, 23.631], [5.636, 5.539, 23.576], [7.532, 9.909, 17.768], [7.388, 1.583, 23.2], [0.411, 5.643, 19.412], [7.387, 8.301, 21.817], [2.137, 0.284, 23.57], [3.887, 1.579, 23.202], [8.998, 3.263, 17.904], [0.547, 9.688, 17.914], [2.473, 8.864, 15.991], [9.429, 4.183, 16.037], [7.419, 9.805, 14.92], [3.439, 6.944, 15.407], [5.334, 5.156, 14.378], [8.627, 3.682, 13.36], [3.568, 3.475, 14.835], [2.116, 6.915, 19.738], [2.658, 1.914, 16.614], [7.334, 4.573, 17.747], [7.249, 7.238, 17.865], [7.155, 0.38, 16.258], [5.483, 7.867, 15.944], [0.253, 0.753, 12.294], [7.369, 3.854, 15.277], [6.146, 8.72, 14.554], [8.06, 7.516, 11.55], [9.226, 8.261, 17.905], [0.371, 4.504, 14.152], [6.669, 7.358, 13.458], [1.579, 2.566, 13.735]]}, "notes_on_the_results": {"known_limit": "Where our DFT code holds a lanthanide's 4f shell in the core, it uses pslibrary's PAW files with an added f projector. That projector was set by agreement with VASP, so a repeat in VASP isn't wholly independent. "}, "run_times": ["melt and quench of 2 cells with the learned potential PET-MAD, 64 runs (164 atoms): 2,030 to 4,439 s each on 4 vCPUs (AMD EPYC, Intel Xeon).", "r²SCAN relaxation in our DFT code, 128 runs (164 atoms): 111 to 1,265 s each on 16 vCPUs (AMD EPYC, Intel Xeon).", "HSE06 single point in our DFT code, 4 runs (164 atoms): 467 to 897 s each on 16 vCPUs (AMD EPYC, Intel Xeon)."]}